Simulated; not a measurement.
{"formula": "HfNb3O6", "space_group": "R-3", "property": "point defect", "of": {"defect": "Cl on O's site", "site": ["O", "18f", 0.0222, 0.204, 0.6726]}, "method": {"name": "DD-RSH-CAM supercell at one k-point, with the atoms held where r²SCAN left them after a search in PBEsol, and corrected for its size", "program": "VASP 6.6.1, with our DFT code for the band gap and the permittivities, and pydefect 0.10.1 for the correction", "known_error": "Seventeen donors' levels were 0.19 eV from measured ones on average, but the six deeper than 0.1 eV were 0.4 off and the worst 1.7."}, "notes": ["Only the nearest neighbours are listed, so longer bonds may be left out.", "The remaining notes are on the crystal's structure and ground state.", "The gap in r²SCAN is typically 20 to 30% too narrow, by our tests."], "caution": "Some of these results are doubtful; see the notes after them.", "structure": {"cell": {"a": 8.152, "c": 14.552}, "sites": [["Hf", "6c", 0, 0, 0.2246], ["Nb", "18f", 0.0212, 0.21, 0.4226], ["O", "18f", 0.0222, 0.204, 0.6726], ["O", "18f", 0.0818, 0.5044, 0.8305]], "relaxed_in": "r²SCAN", "starting_structure": "a guess, made by putting other elements into another crystal's structure, and relaxing or resizing it with learned potentials"}, "values": {"host_band_gap_eV": 2.4, "stable_charges": null, "transition_levels": [{"charges": "+1/-1", "above_valence_band_eV": null, "below_conduction_band_eV": null}]}, "ground_state": {"method": "r²SCAN", "program": "our DFT code", "energy_above_hull_meV_per_atom": 0, "magnetic_order": "none"}, "notes_on_the_results": {"notes": ["Charges from +1 to −1 were calculated, in a supercell of 80 atoms whose images lie 10.6 Å apart. There, at one k-point, VASP relaxed ten defect structures with PBEsol, and then, with r²SCAN, the best at each charge that the defect held. A relaxation stops, often at its first step in the second functional, once it is predicted to gain under 4 meV more in the first or 8 meV in the second, and that gain is counted. One that runs out of steps may have up to 50 meV left. The size correction (after Kumagai and Oba) uses a static permittivity of 12.9 to 13.1 by axis. Of two sites it is on the one that is lowest at a charge of +1, by 0.31 eV in PBEsol. Its other charges were started only there, and on another site its levels may differ.", "VASP then ran DD-RSH-CAM on two of the defect's structures and on the perfect cell, with the atoms held. Those are the states that were stable in r²SCAN or might become so, and the hybrid hasn't tested any other charge. The valence-band top is the perfect cell's highest level, moved by r²SCAN's step from its k-point to the true top, and the gap of 2.4 eV is DD-RSH-CAM's by our DFT code. These values leave out spin–orbit coupling, which hardly changes the ground state's gap. DD-RSH-CAM's share of exact exchange falls from 100% at short range to 16% at long range, which is the inverse of the crystal's electronic permittivity, and is half way between at 0.3 Å. Where a band edge is made of d levels whose shell isn't full, DD-RSH-CAM's gap can be far too wide: by 1 to 3 eV in the monoxides from MnO to NiO (Liu et al., 2020, J. Phys.: Condens. Matter 32, 015502). In our tests it is 0.7 eV too wide in TiO₂, whose shell is empty, and in LiCoO₂, whose cobalt has no moment, it is 6.5 eV where HSE06 gives 4.2.", "The study in r²SCAN has these doubts. At a charge of −1, but for the move of the conduction-band bottom to HSE06's, electrons are bound hardly more deeply than in the perfect crystal, if at all, and may lie on the host. So that charge isn't counted. Whether a charge more negative than 0 is stable isn't known, since that turns on an energy that this method can't give. The hybrid ran only on its structures, so a level beside a charge of −1 isn't settled here either.", "As the Fermi level rises through the gap, the defect's charge seems to go from +1 to −1. (+1/−1) isn't settled: at a charge of 0, its electron might trap itself in so polar a crystal, and no distortion that would trap it was calculated. Whatever that state's energy, the charges +1 and −1 cross 1.77 eV above the valence-band top and 0.64 eV below the conduction-band bottom, so the donor level is at least that deep. The charge of −1 may not be stable at all, since the state at a charge of 0 may lie lower.", "Counting from the valence-band top, the study from r²SCAN's energies, in HSE06's gap of 2.0 eV, has (+1/−1) unsettled at 1.38 eV. Not all of that study's levels are settled.", "At a charge of +1, it has 3 Nb at 2.41 to 2.83 Å, 1 Hf at 2.79 Å and 2 O at 2.86 Å, where O had 3 Nb at 2.11 to 2.30 Å, 1 Hf at 2.18 Å and 1 O at 3.04 Å, and lies 0.8 Å off the site. At a charge of −1, it has 3 Nb at 2.43 to 2.91 Å, 3 O at 2.79 to 2.96 Å and 1 Hf at 2.92 Å, where O had 3 Nb at 2.11 to 2.30 Å and 1 Hf at 2.18 Å, and lies 1.1 Å off the site."]}, "run_times": {"this_property": ["Our DFT code, r²SCAN DFPT permittivity and Born charges with their ground state (20 atoms, 80 k-points, 6×6×6 k-mesh for the field's response in a reduced basis): 9.3 min on 16 vCPUs (Intel Xeon).", "Our DFT code, RPA@r²SCAN dielectric matrix at one q-point with its ground state (20 atoms, 4 k-points, 1,165 empty bands, 150 eV screening cutoff): 28 s on 16 vCPUs (Intel Xeon).", "Our DFT code, DD-RSH-CAM single point (20 atoms, 4×4×4 k-mesh): 1.7 min on 16 vCPUs (Intel Xeon).", "Our DFT code, DD-RSH-CAM's screened stand-in single point with band energies (20 atoms, 4×4×4 k-mesh, bands at 1 k-point): 86 s on 16 vCPUs (AMD EPYC).", "Our DFT code, r²SCAN single point (20 atoms, 50 k-points): 10 s on 4 vCPUs (Intel Xeon).", "Our DFT code, HSE06 single point with band energies (20 atoms, 4×4×4 k-mesh, bands at 1 k-point): 80 s on 16 vCPUs (Intel Xeon).", "Our DFT code, r²SCAN single point with band energies (20 atoms, 81 k-points, bands at 4 k-points): 19 s on 4 vCPUs (Intel Xeon).", "Our DFT code, r²SCAN DFPT Γ-point phonons, permittivity and Born charges with their ground state (20 atoms, 80 k-points, 6×6×6 k-mesh for the field's response in a reduced basis): 13 min on 16 vCPUs (Intel Xeon).", "pydefect, finite-size charge corrections, 11 runs: 2 to 3 s each on 4 vCPUs (Intel Xeon), summing to 23 s.", "Its runs, timed or not, include those on the perfect crystal, and the semilocal search for the defect's structures."]}}